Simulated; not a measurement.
{"formula": "CrAu8In2", "space_group": "Immm", "property": "relaxed structure and formation energy", "method": {"name": "r²SCAN", "program": "dft", "known_error": "On magnetic metals in our tests, it missed measured formation enthalpies by 0.08 eV per atom and volumes by 2% on average. Its competing phases and elements may have used any of our builds. Put on one zero, their energies agreed within 0.13 meV per atom in nine of ten, but about one magnetic run in fifty ended in another state."}, "notes": ["DFT took every step of the relaxation. No distortion of lower symmetry was looked for, except any that an order of spins or orbitals brings, so the crystal may be unstable against one.", "The values with spin–orbit coupling rest on a further run, with no atom moved and the spins started along c. All the others leave it out.", "The hull is built from a list of measured and predicted phases of these elements, in the same method. Most of those were relaxed by a learned potential and then loosely by DFT, which in a few left the potential's cell as it was.", "In our tests the cohesive energies of 22 transition metals missed by 0.4 eV per atom on average, and a compound carries its elements' errors in proportion.", "The states at the Fermi level are averaged over about 0.1 eV.", "A label such as Au1 counts that element's sites, in the structure's order.", "Our list of phases has no other structure of this formula, so none was compared.", "r²SCAN puts the magnetic metals Cr, Fe and Co too low in energy beside many of their compounds, so one that has been made can seem unstable, most of all where that element is among its competing phases. In our tests, the formation energies of CoSb, Co₂P, Zr₂Co, HfCo₂, FeGe, FeSi and Cr₃Si lay about 0.1 to 0.2 eV per atom above measured ones, but those of Pt's alloys with Cr or Fe (CrPt₃, FePt, FePt₃ and Fe₃Pt) lay about as far below.", "r²SCAN can give a metal moments that are too large, or that the real one lacks, and can choose the wrong order."], "caution": "Some of these results are doubtful; see the notes after them.", "values": {"formation_energy_eV_per_atom": -0.096, "energy_above_hull_meV_per_atom": 43, "cohesive_energy_eV_per_atom": 3.34, "band_gap_eV": 0.0, "states_at_fermi_level_per_eV_per_atom": 0.33, "unenhanced_sommerfeld_coefficient_mJ_per_K2_per_mol_of_atoms": 0.77, "density_g_per_cm3": 15.1, "volume_Å3_per_atom": 18.57, "magnetic_order": "antiferromagnetic", "kind_of_order_is_decided_in_this_method": false, "net_moment_μB_per_formula_unit": 0.0, "formation_energy_with_spin_orbit_eV_per_atom": -0.097, "band_gap_with_spin_orbit_eV": 0.0, "states_at_fermi_level_with_spin_orbit_per_eV_per_atom": 0.33, "dimensions_of_bonding": 3, "is_polar": false, "nearest_neighbours_Å": {"Cr–Au": 2.72, "Au–In": 2.81, "Au–Au": 2.84}, "neighbours": {"Cr": "12 Au (4 at 2.72, 4 at 3.00 and 4 at 3.01 Å) [cuboctahedron]", "Au1": "7 Au (4 at 2.84, 2 at 2.85 and 1 at 3.12 Å), 2 In at 2.98 Å and 2 Cr at 3.01 Å", "Au2": "8 Au (2 at 2.85, 2 at 3.02 and 4 at 3.06 Å), 2 In at 2.88 Å and 2 Cr at 3.00 Å [distorted cuboctahedron]", "Au3": "1 Cr at 2.72 Å, 3 In (2 at 2.81 and 1 at 2.94 Å) and 6 Au (2 at 2.84, 2 at 3.02 and 2 at 3.06 Å)", "In": "10 Au at 2.81 to 2.98 Å"}, "shortest_distances_of_other_pairs_Å": {"Cr–In": 3.84}, "lowest_mixture_of_other_formulas": [{"formula": "CrAu4", "space_group": "I4/m", "share_of_atoms": 0.455, "formation_energy_eV_per_atom": -0.08, "structure_is_from": "the Materials Project"}, {"formula": "Au10In3", "space_group": "P6_3/m", "share_of_atoms": 0.338, "formation_energy_eV_per_atom": -0.131, "structure_is_from": "the Materials Project"}, {"formula": "AuIn", "space_group": "Cmcm", "share_of_atoms": 0.208, "formation_energy_eV_per_atom": -0.28, "structure_is_from": "our own calculations"}], "energy_above_that_mixture_meV_per_atom": 43, "lower_form_from_a_second_start": {"space_group": "Immm", "cell": {"a": 3.874, "b": 6.945, "c": 15.574}, "sites": [["Cr", "2a", 0, 0, 0], ["Au", "4h", 0, 0.2, 0.5], ["Au", "4j", 0.5, 0, 0.1324], ["Au", "8l", 0, 0.2985, 0.1327], ["In", "4i", 0, 0, 0.2711]]}}, "structure": {"cell": {"a": 4.464, "b": 7.176, "c": 12.756}, "sites": [["Cr", "2a", 0, 0, 0], ["Au", "4h", 0, 0.2177, 0.5], ["Au", "4j", 0.5, 0, 0.1577], ["Au", "8l", 0, 0.2898, 0.1374], ["In", "4i", 0, 0, 0.3009]], "relaxed_in": "r²SCAN", "before_relaxation": {"source": "a calculated one from the Alexandria database", "space_group": "Immm", "cell": {"a": 4.36, "b": 6.961, "c": 13.897}, "sites": [["Cr", "2a", 0, 0, 0], ["Au", "4h", 0, 0.2141, 0.5], ["Au", "4j", 0.5, 0, 0.1539], ["Au", "8l", 0, 0.2898, 0.1337], ["In", "4i", 0, 0, 0.2928]]}}, "notes_on_the_results": {"notes": ["A second start reached a lower form with another magnetic state, so the kind of order isn't decided.", "Started from a learned potential's guess instead, DFT relaxes the crystal into another form, with space group Immm and 19.05 Å³ per atom, which is 6 meV per atom lower, and which the energy above the hull doesn't count. That form is ferromagnetic, with moments of up to 3.75 μB within atomic spheres.", "Neighbours in that form: Cr has 12 Au (4 at 2.83, 4 at 2.84 and 4 at 2.93 Å) [cuboctahedron]. Au1 has 7 Au (1 at 2.78, 4 at 2.83 and 2 at 2.93 Å) and 2 Cr at 2.84 Å. Au2 has 2 Cr at 2.83 Å, 6 Au (4 at 2.84 and 2 at 2.93 Å) and 2 In at 2.90 Å. Au3 has 5 Au (1 at 2.80, 2 at 2.83 and 2 at 2.84 Å), 3 In (2 at 2.82 and 1 at 2.99 Å) and 1 Cr at 2.93 Å. In has 8 Au (4 at 2.82, 2 at 2.90 and 2 at 2.99 Å). The shortest Cr–Cr distance is 3.87 Å and In–In 3.87 Å.", "The other values and the later notes are of the crystal, and not of that form.", "The formation energy is relative to antiferromagnetic bcc Cr, fcc Au and tetragonal In.", "In its magnetic order, a distortion shifts atoms by up to 0.01 Å, which is averaged out in the structure that is given."]}, "run_times": {"relaxation_and_ground_state": ["The learned potential PET-OMat, first guess at the structure, which DFT may not use (11 atoms): 12 s on 4 vCPUs (AMD EPYC).", "r²SCAN single point, 3 runs (11 atoms, spin-polarised): from 13 s (192 k-points, light settings) to 28 s (48 k-points) on 4 vCPUs, summing to 55 s.", "r²SCAN single point, 39 runs (spin-polarised): from 8 s (11 atoms, 240 k-points, light settings) to 59 s (22 atoms, 240 k-points) on 16 vCPUs, summing to 15 min.", "r²SCAN relaxation, 11 runs (spin-polarised): from 7 s (11 atoms, 64 k-points, 2 steps) to 2.0 min (22 atoms, 120 k-points, 9 steps) on 16 vCPUs, summing to 8.9 min.", "r²SCAN single point (22 atoms, 252 k-points, spin-polarised): 7.8 min on 16 vCPUs (AMD EPYC).", "r²SCAN relaxation (22 atoms, 252 k-points, spin-polarised, 4 steps): 14 min on 32 vCPUs (Intel Xeon).", "r²SCAN single point with band energies (22 atoms, 240 k-points, bands at 168 k-points, spin-polarised): 2.2 min on 16 vCPUs (AMD EPYC).", "r²SCAN single point with density of states (22 atoms, 54 k-points, 432-point k-mesh for the density of states, spin-polarised): 54 s on 16 vCPUs (AMD EPYC).", "r²SCAN+SOC single point with density of states (22 atoms, 54 k-points, 432-point k-mesh for the density of states): 2.3 min on 16 vCPUs (AMD EPYC).", "Together these used 17 vCPU-hours."]}}